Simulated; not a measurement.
{"step": "CCCHC(O)CO* → CCCHCO* + CO*", "face": "Rh(100)", "about": "Part of a network of reactions for the thermal atomic layer deposition of Rh on itself. The slab was cut from the crystal at rev-vdW-DF2's lattice (a = 3.811 Å), and is 7.6 Å thick, with its lowest 60% of atoms held. In rev-vdW-DF2 its surface energy is 14% above that of the lowest face that was tried, (111). In rev-vdW-DF2's tests of this slab with Cl, CO and an adatom, a finer k-mesh than the energies' moved an energy of adsorption by up to 0.01 eV (0.6%), a wider cell (where the site was the same) by 0.007 eV (0.4%), and more held layers by 0.02 eV (1.1%), where the percentages are of those energies' mean size.", "method": "Plane-wave PAW DFT in our DFT code. rev-vdW-DF2 made the structures and vibrations, from starts that learned potentials proposed, and r²SCAN+rVV10, optB88-vdW and RPBE are single points on those structures. optB88-vdW is close kin to rev-vdW-DF2, so their agreement shows little, and RPBE has no dispersion, so it binds large fragments too weakly. A star marks what is adsorbed. Each fragment is alone in its cell on a clean face, where a film that grows is crowded and rough. Energies are electronic, with no zero-point energy unless they say so. The slab is Rh80, with its lowest 48 atoms held, in a cell of 1.16 nm² by 25 Å, with a dipole correction. Its k-mesh is 2×2 shifted for structures and 3×3 for energies, which are extrapolated from a Gaussian smearing of 0.2 eV. Each energy had a search for lower electronic states. rev-vdW-DF2's also tested for a magnet, and the other methods have spin only where it found one. Wavenumbers are with the slab held still, so by the reduced mass the stretch of a bond to one of its atoms is too low, by up to about half where that atom is much the lighter. Reactants and products are each at their lowest found, and apart, from runs that aren't among those timed here. Atoms count as bonded within 1.22 times the sum of their covalent radii plus 0.1 Å, and hollows of different stacking aren't told apart.", "search": "The learned potential PET-MAD began 18 scans and 40 guesses with the bonds half made, and refined the lowest, which it also tried at 24 other places. Another learned potential climbed from 32 copies of the lowest tops. DFT tried 3 of the lowest paths, and a lower one may exist. Moves between sites and conformers are taken to be faster than the step. One calculator jumped between all these structures, which is the likely cause of any warning on its trajectory's energy.", "known_errors": ["Against 15 barriers of small molecules on Ru, Rh, Ir and NiAl, derived from measurements (three are those of functionals that match molecular beams, one of them RPBE), the mean absolute error was 0.41 eV (46% of the mean size) in rev-vdW-DF2, 0.50 (55%) in r²SCAN+rVV10, 0.35 (39%) in optB88-vdW and 0.16 (18%) in RPBE. On average rev-vdW-DF2 put the 7 from the gas 0.56 eV (77%) too low, the 5 splittings on the surface 0.29 eV (31%) too low and the 3 recombinations 0.28 eV (22%) too high. In rev-vdW-DF2, 29 differences between them of over 0.2 eV (0.87 on average) were 58% off, and 86% had the right sign. So rev-vdW-DF2 missed our pass mark (0.2 eV and 25%, with differences under 50% off and 85% right in sign). RPBE met it. Trends between faces are barely tested. No measured case had a halogen, a precursor or a large ligand, or was on Mo or a silicide.", "A random 162 steps were searched again on PET-MAD alone, about three times as hard and from another seed. In rev-vdW-DF2 its top was over 0.1 eV lower (about 14% of a typical barrier) in 24, and that much higher in 11. Only 10 of the lower ones were converged saddles that lead to the products, and those were at most 0.5 eV lower.", "As a test of the program alone, VASP made r²SCAN+rVV10 single points on the same structures for 1099 steps of smaller fragments without spin. Its barriers differed from our DFT code's by a mean 0.004 eV (0.6% of their mean size), and by at most 0.03."], "outcome": "The top is a saddle that was converged on DFT's forces, with a negative curvature along its mode. DFT relaxations from its two sides gave the structures before and after it. Those could stop at 0.05 eV/Å, so either may be a shelf and no true minimum.", "top_above_the_reactants_eV": {"rev-vdW-DF2": 0.24, "r²SCAN+rVV10": 0.23, "optB88-vdW": 0.26, "RPBE": 0.22, "range": "0.04 eV, 17% of their mean size (0.03 eV without RPBE)"}, "reaction_energy_eV": {"rev-vdW-DF2": -0.98, "r²SCAN+rVV10": -1.03, "optB88-vdW": -0.96, "RPBE": -1.08, "range": "0.12 eV, 12% of their mean size (0.07 eV without RPBE)", "signs": "agree"}, "rates": {"about": "By transition-state theory, at kT/h over the highest in free energy of the top and the two sides, with no tunnelling, diffusion or count of equivalent paths. Where two fragments meet, a constant is per site, and is to be multiplied by both coverages. The adsorbate's atoms vibrate harmonically on a rigid slab, with imaginary modes and those under 50 cm⁻¹ raised to that, which understates the entropy of what is loosely bound.", "°C": [200, 300, 400], "forward": {"rev-vdW-DF2_zero_point_change_to_the_top_eV": -0.05, "rev-vdW-DF2_prefactor_over_the_top_at_300_°C_per_s": "1.3e+13", "log10_rate_constant_per_s": {"rev-vdW-DF2": [11.0, 11.5, 11.8], "r²SCAN+rVV10": [11.2, 11.6, 11.8], "optB88-vdW": [10.8, 11.3, 11.6], "RPBE": [11.2, 11.6, 11.9], "range": [0.4, 0.3, 0.3], "range_without_RPBE": [0.4, 0.3, 0.2]}}, "backward": {"rev-vdW-DF2_zero_point_change_to_the_top_eV": 0.02, "rev-vdW-DF2_prefactor_over_the_top_at_300_°C_per_s": "1.1e+12", "log10_rate_constant_per_s": {"rev-vdW-DF2": [-1.1, 1.2, 2.8], "r²SCAN+rVV10": [-1.5, 0.9, 2.5], "optB88-vdW": [-1.1, 1.1, 2.7], "RPBE": [-2.0, 0.4, 2.1], "range": [0.9, 0.8, 0.7], "range_without_RPBE": [0.4, 0.3, 0.3]}}}, "in_rev-vdW-DF2": {"apart": {"CCCHC(O)CO*": "C to 4 Rh; C to 2 Rh; C to 1 Rh (×3); O to 1 Rh", "CCCHCO*": "C to 4 Rh; C to 2 Rh (×2); C to 1 Rh", "CO*": "C to 2 Rh"}, "along_the_path": {"before": {"eV_against_the_top_on_the_structures_mesh": -0.17, "parting_C5–C7_Å": 1.55, "bonded": "C to 4 Rh; C to 2 Rh; C to 1 Rh (×3); O to 1 Rh"}, "top": {"eV_against_the_top_on_the_structures_mesh": 0.0, "parting_C5–C7_Å": 1.79, "bonded": "C to 4 Rh; C to 2 Rh (×2); C to 1 Rh (×2); O to 1 Rh"}, "after": {"eV_against_the_top_on_the_structures_mesh": -1.19, "parting_C5–C7_Å": 2.94, "bonded": "C to 4 Rh; C to 2 Rh (×3); C to 1 Rh"}}, "at_the_top": {"bonds_to_the_slab_Å": {"C1–Rh(s)": [1.99, 2.0, 2.39, 2.43], "C2–Rh(s)": [2.01, 2.13], "C3–Rh(s)": [2.2], "C5–Rh(s)": [2.16, 2.46], "O6–Rh(s)": [2.14], "C7–Rh(s)": [1.88]}, "own_bonds_Å": {"C1–C2": 1.38, "C2–C3": 1.42, "C3–H4": 1.1, "C3–C5": 1.48, "C5–O6": 1.27, "C5–C7": 1.79, "C7–O8": 1.18}, "bader_charge_e": -0.91, "bader_charges_e": {"C1": -0.27, "C2": -0.24, "C3": -0.02, "H4": 0.1, "C5": 0.66, "O6": -1.0, "C7": 0.93, "O8": -1.07}, "work_function_eV": {"clean": 5.37, "with_it": 5.49}, "d_band_centre_of_the_bonded_atoms_when_clean_eV": -1.69, "largest_move_of_a_slab_atom_Å": 0.18, "wavenumbers_cm-1": "393i 60 107 161 210 269 306 347 373 391 405 447 467 495 565 583 787 954 1028 1214 1370 1441 1831 3033", "structure_Å": "C1 0.00 0.00 1.09; C2 0.10 -1.31 1.51; C3 -0.70 -2.34 2.06; H4 -1.44 -2.15 2.86; C5 -0.34 -3.76 1.86; O6 -1.11 -4.71 2.21; C7 1.41 -4.10 2.04; O8 1.91 -4.10 3.10; Rh(s) 1.42 -1.61 0.04; Rh(s) 1.33 1.09 0.09; Rh(s) -1.47 -1.67 0.11; Rh(s) -1.38 1.05 0.10; Rh(s) 1.35 -4.32 0.17; Rh(s) -1.47 -4.39 0.13"}}, "run_times": ["a search for a fragment's poses with the learned potential PET-MAD (88 atoms): 1,114 s on 16 vCPUs (Intel Xeon).", "a search for a step's saddles with the learned potential PET-MAD (88 atoms): 1,266 s on 16 vCPUs (Intel Xeon).", "rev-vdW-DF2 search for a saddle and its ends in our DFT code, with the learned potential PET-MAD choosing the steps (88 atoms): 1,155 s on 16 vCPUs (AMD EPYC).", "rev-vdW-DF2 relaxation of a slab in our DFT code (80 atoms): 67 s on 16 vCPUs (Intel Xeon).", "rev-vdW-DF2 single point on a slab in our DFT code, with a search for lower electronic states, 3 runs (80 to 88 atoms): 36 to 509 s each on 16 vCPUs (AMD EPYC).", "r²SCAN+rVV10 single point on a slab in our DFT code, with a search for lower electronic states, 2 runs (80 to 88 atoms): 157 to 305 s each on 16 vCPUs (AMD EPYC, Intel Xeon).", "optB88-vdW single point on a slab in our DFT code, with a search for lower electronic states, 2 runs (80 to 88 atoms): 129 to 142 s each on 16 vCPUs (Intel Xeon).", "RPBE single point on a slab in our DFT code, with a search for lower electronic states, 2 runs (80 to 88 atoms): 53 to 153 s each on 16 vCPUs (AMD EPYC, Intel Xeon).", "searches for saddles and their ends with a learned potential, and not DFT (88 atoms): 22 s on one shared H100.", "rev-vdW-DF2 force constants of an adsorbate by finite differences in our DFT code, 2 runs (88 atoms): 429 to 520 s each on 16 vCPUs (AMD EPYC)."]}